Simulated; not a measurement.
{"material": "amorphous Si₄₂Al₃₁B₁₆Mg₁₁ oxide", "nominal_atomic_percent": {"Al": 11.68, "B": 6.03, "Mg": 4.14, "O": 62.34, "Si": 15.82}, "how_its_cells_were_made": "The learned potential PET-MAD-S 1.6 cooled 6 melts of about 101 atoms (starting temperature 4000 to 4400 K) at 110 to 120 K/ps, with its pressure corrected to DFT's, to 45% of their starting temperature, and then to 300 K in a few ps. VASP, in r²SCAN+rVV10 without spin, then relaxed each glass's atoms and volume at 0 K. Springs kept the hot anions from pairing. So fast a quench leaves more disorder than a real glass has, and the composition may really crystallise or unmix.", "cell": "Number 1 of 6. One cell's values scatter about the glass's.", "atoms_in_the_cell": {"Al": 12, "B": 6, "Mg": 4, "O": 63, "Si": 16}, "structure": {"method": "A learned potential's quench, last relaxed in r²SCAN+rVV10 by our DFT code.", "cubic_cell_side_angstrom": 10.456, "positions_angstrom": {"Al": [[4.34, 4.97, 0.55], [6.65, 7.89, 6.6], [8.46, 6.13, 5.53], [9.02, 4.08, 9.33], [6.39, 2.6, 5.06], [7.48, 1.33, 10.34], [5.31, 2.54, 1.69], [5.15, 9.97, 5.84], [6.71, 9.34, 8.84], [0.23, 5.28, 7.12], [3.9, 6.67, 5.69], [2.89, 0.32, 1.3]], "B": [[8.44, 6.65, 8.4], [0.38, 9.8, 7.88], [2.07, 3.47, 5.33], [3.08, 9.92, 4.13], [8.65, 1.04, 5.42], [6.13, 3.64, 9.39]], "Mg": [[0.4, 2.39, 7.11], [4.09, 7.64, 2.66], [8.23, 1.19, 2.72], [3.17, 3.89, 8.02]], "O": [[5.49, 3.22, 3.57], [6.11, 9.85, 4.32], [7.77, 7.82, 5.0], [8.04, 9.43, 2.56], [1.26, 2.46, 4.88], [9.92, 9.1, 0.8], [2.18, 6.83, 5.74], [5.01, 6.54, 1.02], [10.26, 10.36, 9.0], [10.1, 9.13, 6.96], [9.6, 5.78, 2.27], [9.32, 1.44, 6.46], [6.2, 7.68, 2.9], [0.8, 0.05, 4.96], [6.42, 3.75, 6.3], [9.16, 6.41, 7.21], [4.21, 0.4, 7.65], [7.49, 3.04, 9.54], [2.38, 0.41, 3.13], [6.79, 6.14, 6.44], [7.62, 9.85, 10.36], [8.75, 3.29, 2.32], [3.65, 9.08, 1.28], [7.86, 1.82, 4.55], [8.63, 5.8, 9.42], [1.7, 4.04, 6.52], [8.06, 4.95, 4.32], [3.06, 8.63, 3.87], [3.18, 5.04, 9.71], [7.68, 7.47, 0.81], [5.07, 2.83, 8.48], [6.52, 0.78, 8.87], [10.41, 1.56, 2.79], [1.17, 6.0, 8.4], [3.1, 10.31, 9.77], [10.36, 5.7, 5.33], [6.15, 4.9, 8.72], [5.78, 1.36, 6.18], [3.65, 0.13, 5.13], [10.12, 3.47, 0.09], [1.7, 9.99, 7.61], [4.93, 8.05, 6.04], [1.52, 6.23, 3.24], [2.17, 2.05, 8.21], [1.25, 0.66, 0.73], [1.28, 6.11, 0.67], [4.42, 5.93, 4.09], [5.5, 3.7, 0.24], [2.77, 7.67, 9.65], [6.75, 1.57, 1.47], [3.22, 3.72, 4.69], [9.86, 3.89, 7.81], [8.79, 10.18, 4.89], [3.95, 1.62, 1.35], [9.21, 1.21, 0.63], [0.05, 8.1, 4.51], [6.51, 9.56, 7.06], [3.83, 4.33, 2.09], [7.04, 5.24, 1.97], [0.9, 3.85, 2.21], [7.57, 7.75, 8.31], [5.22, 8.69, 9.5], [4.31, 5.35, 6.89]], "Si": [[0.73, 5.47, 2.04], [10.36, 0.1, 0.16], [4.25, 4.38, 3.63], [8.33, 8.91, 1.02], [1.12, 1.18, 3.87], [8.39, 4.81, 2.78], [5.89, 4.98, 7.12], [10.16, 9.42, 5.36], [2.03, 6.23, 9.69], [3.79, 8.83, 10.13], [0.99, 6.77, 4.69], [7.11, 8.77, 3.8], [10.19, 2.84, 1.58], [5.5, 1.42, 7.78], [2.74, 0.56, 8.33], [6.51, 6.71, 1.61]]}}, "density": {"method": "The volume that VASP's r²SCAN+rVV10 gave after the learned potential's quench.", "known_error": "It was 4% from the measured density (root mean square) in 45 oxide glasses and dense films.", "g_per_cm3": 2.82}, "thermal_conductivity": {"method": "Calculated by the harmonic theory of Allen and Feldman, in r²SCAN+rVV10 without spin, by our plane-wave PAW DFT code. That relaxed the cell's atoms again at its volume, to 0.003 eV/Å, and found its force constants by perturbation theory, at 500 eV and Γ. They were interpolated to 4×4×4 wavevectors, with the long-ranged forces of the Born charges. A mode's diffusivity sums its couplings to the others by the heat flux, and we gave that sum's delta function a Gaussian's standard deviation of 1.5 meV, which is four spacings of the lower half of the modes. The modes have Bose–Einstein statistics, and the structure is frozen at every temperature. Anharmonicity, the long free paths of sound waves, any electrons' heat and a film's interfaces are left out.", "known_error": "It usually reads low, and it failed its check on films. For about 55 bulk oxide glasses at room temperature, it gave a median 0.8 of the measured value, and 0.65 to 1.1 for eight in ten. About a quarter of those were measured as diffusivities, which we multiplied by our own heat capacities. For 19 oxide and nitride films the median was 0.8 too, but that range was 0.5 to 1.6, and it predicted the changes between one laboratory's films no better than assuming none. In–Zn and In–Ga–Zn oxides read 0.45 to 0.75, and no oxide of Hf or Zr could be checked. Other temperatures are nearly unchecked, and the cold values can be much lower still, as Si₃N₄'s was at 100 K.", "at_300_k_w_per_m_k": 1.13, "along_x_y_and_z_at_300_k_w_per_m_k": [1.03, 1.14, 1.23], "by_temperature_w_per_m_k": {"100 K": 0.508, "150 K": 0.747, "200 K": 0.918, "250 K": 1.04, "300 K": 1.13, "400 K": 1.26, "500 K": 1.33, "600 K": 1.38}}, "dielectric_response": {"method": "Perturbation theory in r²SCAN+rVV10 by our DFT code, on a shifted 2×2×2 mesh, with the ions' part from the harmonic modes at Γ. One soft mode can dominate that part in a cell.", "known_error": "These weren't themselves checked against measurements. In 356 oxide cells both constants were a median 2% above those of a method in VASP, whose static constant erred by about 25% against measured oxides. That one was 1.6 to 1.8 times too high for five of nine films with much La or Zr, and only 0.4 to 0.6 of the four highest measured constants, those of Nb₂O₅, SrTa₂O₆, LaLuO₃ and a bismuth borate.", "electronic_dielectric_constant": 2.59, "static_dielectric_constant": 7.66, "mean_born_charges_e": {"Al": 2.84, "B": 2.25, "Mg": 2.13, "O": -1.72, "Si": 3.26}}, "run_times": ["r²SCAN+rVV10 relaxation, perturbation theory with a field and Allen–Feldman sums in our DFT code (101 atoms): 327 s on 16 vCPUs (AMD EPYC)."]}